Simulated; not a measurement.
{"formula": "Sn4OF6", "space_group": "P2_12_12_1", "property": "elastic stiffness", "method": {"name": "r²SCAN, from the stresses under strains of about 1% with the atoms relaxed, at 0 K", "program": "dft", "known_error": "In our tests of r²SCAN on semiconductors and insulators without moments, the bulk modulus was typically 6% from the measured one (167 crystals), and the shear modulus 4%, mostly too high (57)."}, "notes": ["The constants are the independent ones, in Voigt's notation, with x along a and y in the plane of a and b.", "The first three moduli are a polycrystal's, as Hill's means of Reuss's and Voigt's bounds, and they give the sound speeds and the Debye temperature. The hydrostatic bulk modulus is a single crystal's, in the limit of zero pressure. The minimum conductivity is Cahill's estimate of what vibrations alone would carry in the same solid fully disordered, at high temperature, and isn't the crystal's.", "An elastically stable crystal can still have unstable vibrations.", "The values leave out spin–orbit coupling.", "The remaining notes are on the crystal's structure and ground state.", "The gap of a halide in r²SCAN is typically 25 to 35% too narrow, by our tests."], "values": {"bulk_modulus_GPa": 13.2, "shear_modulus_GPa": 9.9, "young_modulus_GPa": 23.8, "poisson_ratio": 0.2, "elastically_stable": true, "elastic_constants_GPa": {"C11": 26.1, "C12": 10.7, "C13": 7.5, "C22": 21.4, "C23": 4.0, "C33": 27.6, "C44": 7.4, "C55": 16.8, "C66": 10.7}, "density_g_per_cm3": 4.67, "hydrostatic_bulk_modulus_GPa": 13.0, "bulk_modulus_bounds_GPa": [13.0, 13.3], "shear_modulus_bounds_GPa": [9.3, 10.5], "universal_anisotropy_index": 0.65, "bulk_over_shear_modulus": 1.33, "young_moduli_along_x_y_z_GPa": [19.6, 17.0, 25.4], "linear_compressibilities_along_x_y_z_per_TPa": [17.0, 33.2, 26.8], "longitudinal_sound_speed_km_per_s": 2.38, "transverse_sound_speed_km_per_s": 1.46, "mean_sound_speed_km_per_s": 1.61, "debye_temperature_K": 178, "minimum_lattice_thermal_conductivity_W_per_m_K": 0.41}, "structure": {"cell": {"a": 4.944, "b": 10.813, "c": 16.081}, "sites": [["Sn", "4a", 0.0374, 0.0288, 0.1911], ["Sn", "4a", 0.0357, 0.7004, 0.681], ["Sn", "4a", 0.0367, 0.9118, 0.5138], ["Sn", "4a", 0.1404, 0.3064, 0.5912], ["O", "4a", 0.1652, 0.8685, 0.6332], ["F", "4a", 0.1326, 0.7879, 0.7954], ["F", "4a", 0.1481, 0.2373, 0.9662], ["F", "4a", 0.1507, 0.5261, 0.4255], ["F", "4a", 0.153, 0.7205, 0.2978], ["F", "4a", 0.1988, 0.1209, 0.6194], ["F", "4a", 0.2284, 0.7641, 0.9644]], "relaxed_in": "r²SCAN", "starting_structure": "a calculated one from the Materials Project"}, "ground_state": {"method": "r²SCAN", "program": "dft", "energy_above_hull_meV_per_atom": 0, "magnetic_order": "none"}, "run_times": {"this_property": ["r²SCAN relaxation in a fixed cell for the elastic constants, 7 runs (44 atoms, 30 k-points): from 51 s (4 steps) to 2.1 min (6 steps) on 16 vCPUs (AMD EPYC), summing to 10 min."]}}